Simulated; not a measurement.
{"formula": "Ta2RuRh", "space_group": "I4/mmm", "property": "orbital make-up of the electronic states", "method": {"name": "r²SCAN, with Löwdin's projections of the states", "program": "our DFT code", "known_error": "In our tests on 61 crystals, our DFT code and VASP agreed within 0.05 eV on a centre and 1 point on a share nine times in ten, but another choice of orbitals often changes a share by 10 to 60% of itself, and typically moves a centre by 0.1 eV, or by 0.3 for an early metal's d and 0.7 for a metal's p."}, "notes": ["Our DFT code projects the states on free atoms' orbitals, made orthogonal by Löwdin's method, and our own script averages over energy, so counts and shares are approximate.", "A shell's centre is the mean energy of the middle 80% of its filled states, over all its element's atoms, and its marks are the means around their 10% and 90% points. Its count includes its share of the bonds, so a formally empty shell has one too.", "Energies are from the Fermi level, and states are counted down to −12 eV, or −17 for Ta 5d. A shell may have gaps between its marks, so its centre is a mean and needn't be a level. Weight in a distant band can pull a mark far out, and the centre too.", "Densities of states are of both spins, and are converged to about 5%, except beside narrow peaks and in dips. Those at the Fermi level are averaged over about 0.1 eV, so beside a steep edge they take in its tail.", "The rest of the states lies in shells that aren't named, such as most elements' outer s, or in no orbital, as between the atoms. Most metals' empty p shells aren't projected on, so their neighbours' counts and shares take in part of that weight.", "These states are calculated without spin–orbit coupling, which would split Ta 5d."], "values": {"filled_shells": {"Ta 5d": {"electrons_per_atom": 3.8, "centre_eV": -2.9, "lower_mark_eV": -5.2, "upper_mark_eV": -0.3}, "Ru 4d": {"electrons_per_atom": 7.3, "centre_eV": -2.9, "lower_mark_eV": -5.0, "upper_mark_eV": -1.1}, "Rh 4d": {"electrons_per_atom": 8.2, "centre_eV": -3.34, "lower_mark_eV": -5.1, "upper_mark_eV": -1.2}}, "states_at_the_fermi_level_per_eV_per_atom": 1.02, "mean_states_per_eV_per_atom_in_ranges_from_the_fermi_level": {"−1.5 to 0 eV": 0.78, "−0.3 to 0 eV": 1.06, "0 to 0.3 eV": 0.87, "0 to 1.5 eV": 0.76}, "shares_at_the_fermi_level_percent": {"Ta 5d": 58, "Rh 4d": 18, "Ru 4d": 14, "the rest": 10}, "states_at_the_fermi_level_per_eV_per_atom_of_its_element": {"Ta 5d": 1.19, "Ru 4d": 0.57, "Rh 4d": 0.73}}, "structure": {"cell": {"a": 4.165, "c": 7.248}, "sites": [["Ta", "4d", 0, 0.5, 0.25], ["Ru", "2a", 0, 0, 0], ["Rh", "2b", 0, 0, 0.5]], "relaxed_in": "r²SCAN", "starting_structure": "a calculated one from the Alexandria database"}, "ground_state": {"method": "r²SCAN", "program": "our DFT code", "energy_above_hull_meV_per_atom": 85, "magnetic_order": "none"}, "notes_on_the_results": {"notes": ["Within 1.5 eV of the Fermi level the density of states, per eV and atom and averaged over about 0.1 eV, is highest (1.09) at −0.10 eV. Within 1.5 eV of the Fermi level it is lowest (0.57) at −0.80 eV."]}, "run_times": {"this_property": ["Our DFT code, r²SCAN single point with density of states (4 atoms, 10×10×10 k-mesh, 18×18×18 k-mesh for the density of states): 26 s on 4 vCPUs (AMD EPYC)."]}}